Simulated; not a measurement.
{"formula": "Mn2CoRu", "space_group": "Imm2", "property": "plasma frequency and Fermi velocity", "method": {"name": "r²SCAN", "program": "The DFT code and BoltzTraP2 26.3.1", "known_error": "In our tests on 28 metals, its plasma frequencies missed the measured ones by 13% in the median and were mostly too high, most of all in the magnets Fe and FeSn, at 1.7 and 2.6 times the measured."}, "notes": ["BoltzTraP2 interpolated the bands from 2142 irreducible k-points. The sums over the Fermi surface are at 300 K, without spin–orbit coupling. The plasma frequency is Drude's, unscreened. All electrons are taken to have one mean free path λ, which isn't calculated. Correlations that make electrons heavier are left out.", "These are the figures of the magnetic order that is given, and can change much with that order.", "The remaining notes are on the crystal's structure and ground state.", "r²SCAN puts the magnetic metals Cr, Fe and Co too low in energy beside many of their compounds, so one that has been made can seem unstable, most of all where that element is among its competing phases.", "A non-collinear magnetic order, of which none was calculated, may be lower.", "r²SCAN can give a metal moments that are too large, or that the real one lacks, and can choose the wrong order.", "r²SCAN's large moments on Mn made several metals' volumes over 5% too large in our tests."], "values": {"plasma_frequency_eV": 2.38, "rms_fermi_velocity_1e5_m_per_s": 2.53, "resistivity_times_mean_free_path_1e-16_ohm_m2": 24.8, "lowest_plasma_frequency_eV": 1.85, "highest_plasma_frequency_eV": 2.95, "resistivity_times_mean_free_path_along_best_axis_1e-16_ohm_m2": 16.2, "resistivity_times_mean_free_path_along_worst_axis_1e-16_ohm_m2": 42.3}, "structure": {"cell": {"a": 3.065, "b": 4.126, "c": 8.222}, "sites": [["Mn", "2a", 0, 0, 0], ["Mn", "2b", 0, 0.5, 0.2426], ["Co", "2a", 0, 0, 0.4987], ["Ru", "2b", 0, 0.5, 0.757]], "relaxed_in": "r²SCAN", "starting_structure": "a calculated one from the Alexandria database"}, "ground_state": {"method": "r²SCAN", "program": "dft", "energy_above_hull_meV_per_atom": 65, "magnetic_order": "antiferromagnetic"}, "notes_on_the_results": {"notes": ["The plasma frequency is 2.95 eV along b, 2.19 along a and 1.85 along c, with a root mean square of 2.38. On their own k-mesh, these sums have 0.44 states per eV and atom at the Fermi level.", "The resistivity times λ is 16.2 × 10⁻¹⁶ Ω m² along b, 27.9 along a and 42.3 along c, with a harmonic mean of 24.8.", "The remaining notes are on the crystal's structure and ground state.", "The crystal's relaxation began in space group I-4m2 with 4 atoms in the primitive cell, and didn't keep that symmetry."]}, "run_times": {"this_property": ["r²SCAN single point with band energies, 11 runs (8 atoms, 864 k-points, spin-polarised): from 17 s (bands at 336 k-points) to 48 s (bands at 535 k-points) on 16 vCPUs, summing to 4.9 min.", "BoltzTraP2, band interpolation and Boltzmann transport, 4 runs (8 atoms): from 5 s (14 bands, 138 irreducible k-points) to 29 s (16 bands, 2,142 irreducible k-points) on 4 vCPUs (Intel Xeon), summing to 50 s.", "Together these used 82 vCPU-minutes."]}}